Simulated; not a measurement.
{"formula": "Li3NdBi2", "space_group": "P-3m1", "property": "surface energy and work function", "of": {"face": "(1 0 -1 0)", "termination": "Li (out of LiBi), with Bi (out of LiBi) at 1.35 Å and LiNd at 2.71 Å beneath it as cut"}, "method": {"name": "r²SCAN on a slab", "program": "our DFT code", "known_error": "In our r²SCAN tests, work functions were 0.2 eV too low on average and up to 0.7 (37 faces of 16 crystals), and five elements' mean surface energies within 21% of measurement; compounds' are untested."}, "notes": ["The surface stress is rough: in our test on one face of a metal, it went from 0.8 to 1.9 N/m with the mesh and the thickness.", "The cut isn't flat, but goes round some atoms.", "The cut breaks 17.1 Li–Bi (2.81 to 3.27 Å), 11.4 Li–Li (2.92 Å), 11.4 Li–Nd (3.79 Å) and 5.7 Nd–Bi (3.31 Å) bonds per nm², for the two new faces together.", "The slab is bare and stoichiometric. A learned potential (PET-OMat) chose its cut and starting positions, from which r²SCAN relaxed it. A reconstruction may have been missed, and no other thickness was tried.", "The values leave out spin–orbit coupling.", "The remaining notes are on the crystal's structure and ground state.", "Nd is calculated as trivalent, with its 4f electrons held in the core, so their moment and levels are left out. Its PAW file is pslibrary's, regenerated with an added f projector that was set by agreement with VASP.", "The ground state's values with spin–orbit coupling are our DFT code's without it, plus the changes that VASP finds in r²SCAN, since our DFT code can't add it with our PAW files that hold 4f electrons in the core."], "caution": "Some of these results are doubtful; see the notes after them.", "values": {"surface_energy_J_per_m2": 0.71, "work_function_eV": null, "tensile_surface_stress_averaged_over_directions_N_per_m": 0.6, "outer_atoms_move_out_from_slab_middle_A": {"Li": 0.02}}, "structure": {"cell": {"a": 4.688, "c": 7.48}, "sites": [["Li", "1a", 0, 0, 0], ["Li", "2d", "1/3", "2/3", 0.146], ["Nd", "1b", 0, 0, 0.5], ["Bi", "2d", "1/3", "2/3", 0.7537]], "relaxed_in": "r²SCAN", "starting_structure": "a measured one from the Crystallography Open Database", "slab": {"atoms": 24, "thickness_A": 16.2, "surface_cell": {"a": 4.69, "b": 7.48, "gamma": 90.0}}}, "ground_state": {"method": "r²SCAN", "program": "our DFT code", "energy_above_hull_meV_per_atom": 0, "magnetic_order_without_4f_moments": "none"}, "notes_on_the_results": {"notes": ["The crystal has next to no gap, but the slab has one of 0.29 eV, and its Fermi level is taken at the middle of that. So its levels are unreliable, and aren't given as values.", "The remaining notes are on the crystal's structure and ground state.", "The ground state's bands, in r²SCAN, touch or overlap only slightly, and that functional can close a real gap.", "Spin–orbit coupling takes the ground state's density of states at the Fermi level from 0.03 to 0.09 per eV per atom."]}, "run_times": {"this_property": ["The learned potential PET-OMat, first guess at the structure, which DFT may not use (6 atoms): 9 s on 4 vCPUs (AMD EPYC).", "The learned potential PET-OMat, screening and relaxations of candidate slabs, 3 runs (at most 112 atoms): from 45 s (1 face) to 3.9 min (13 faces) on 16 vCPUs, summing to 5.8 min.", "Our DFT code, r²SCAN relaxation in a fixed cell, 4 runs (cell with vacuum): from 28 s (24 atoms, 40 k-points, 5 steps) to 2.2 min (48 atoms, 20 k-points, 4 steps) on 16 vCPUs (Intel Xeon), summing to 4.2 min.", "Our DFT code, r²SCAN single point, 6 runs: from 21 s (12 atoms, 756 k-points) to 2.2 min (48 atoms, 42 k-points, cell with vacuum) on 16 vCPUs (Intel Xeon), summing to 6.3 min.", "Our DFT code, r²SCAN single point, 2 runs (6 atoms): 2.7 min (1,536 k-points) and 2.8 min (1,596 k-points) on 4 vCPUs (AMD EPYC).", "Our DFT code, r²SCAN single point with band energies, 3 runs (cell with vacuum): from 46 s (24 atoms, 84 k-points, bands at 22 k-points) to 3.0 min (48 atoms, 42 k-points, bands at 17 k-points) on 16 vCPUs (Intel Xeon), summing to 4.6 min.", "Together these used 5.9 vCPU-hours.", "These runs were for 4 cuts of its faces together."]}}